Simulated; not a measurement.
{"formula": "ZrSb", "space_group": "P2_13", "property": "optical response and colour of a metal", "method": {"name": "r²SCAN", "program": "dft", "known_error": "In our tests on 21 metals, its reflectance near 633 nm missed the measured one by 4 percentage points in the median, but by 19 to 28 in copper, TiN and AuAl₂, and in an earlier test by 38 in VN."}, "notes": ["The spectrum is that of independent particles, without local fields or spin–orbit coupling. The free electrons' damping isn't calculated, but taken as 0.1 eV. The transitions between bands are smeared by 0.1 eV, and their lifetimes, which would smooth peaks and dips, are left out.", "A reflectance is a flat surface's at normal incidence, and the colour is that of its mirror reflection in daylight. They and ε are means over polarisations. The film is free-standing and has that mean ε, and the sunlight is AM1.5G. The sphere is far smaller than the wavelength, and a value for a range is a mean over photon energy. The dip is the lowest clear local minimum from 390 to 750 nm, and its place is only rough.", "The lowest plasmon is taken as the first energy at which ε₁ rises through zero with an ε₂ under 2, or under 5 if that zero is sharp. The strongest peak of energy loss can lie far higher. Over 8 eV ε₁ often grazes zero, so the plasmon can be many eV wide, and another zero could have counted. Its energy hasn't been tested against measurement.", "The remaining notes are on the crystal's structure and ground state.", "A real form can lie above another if it is made at high pressure or temperature. DFT can also misrank two forms, as r²SCAN puts rutile above anatase, and hcp Co above bcc."], "structure": {"cell": {"a": 5.674}, "sites": [["Zr", "4a", 0.1064, 0.1064, 0.1064], ["Sb", "4a", 0.4073, 0.4073, 0.4073]], "relaxed_in": "r²SCAN", "starting_structure": "a calculated one from the Materials Project"}, "values": {"unscreened_plasma_energy_of_free_electrons_eV": 3.8, "lowest_plasmon_eV": 17.26, "interband_onset_eV": null, "reflectance_percent": {"450 nm": 43, "550 nm": 46, "633 nm": 47, "650 nm": 47}, "permittivity_at_633_nm": {"ε1": 7.2, "ε2": 18}, "dip_in_reflectance": {"wavelength_nm": 420, "reflectance_percent": 42}, "interband_ε2": {"0.5 eV": 22, "0.75 eV": 15, "1 eV": 17, "1.25 eV": 19, "1.5 eV": 19, "2 eV": 17, "3 eV": 14, "5 eV": 15}, "colour_CIELAB": {"L*": 74, "a*": -1, "b*": 3, "C*": 4}, "sunlight_absorbed_by_an_opaque_piece_percent": 51, "daylight_through_a_10_nm_film_percent": 26, "absorption_of_a_small_sphere_in_water_um2_per_um3": {"400 to 700 nm": 12, "700 to 1350 nm": 5.3}, "mean_interband_ε2_from_800_to_2500_nm": 18}, "ground_state": {"method": "r²SCAN", "program": "dft", "energy_above_hull_meV_per_atom": 9, "magnetic_order": "none"}, "notes_on_the_results": {"notes": ["The mean ε₁ first rises through zero at 0.82 eV, but with an ε₂ of 17 that is too damped to count as a plasmon. The lowest zero that is sharp, or has little loss, is the plasmon at 17.26 eV.", "Up to 8 eV, the mean ε₂ of the transitions between bands has local peaks of 19 at 1.4 eV and 18 at 4.0 eV. It is already over 1 at 0.3 eV, the lowest energy that is looked at, so no onset is given. A clear window, in which it stays under 1 just above the plasmon, is looked for only where the plasmon lies under 5 eV.", "Between 0.5 and 5 eV, a small sphere of it in water absorbs with its most prominent peak at 4.31 eV, where its cross-section for each volume is 36 μm² per μm³ and ε is 0.20 + 12i. The sphere's plasmon needs ε₁ near −3.5 and a small ε₂.", "The remaining notes are on the crystal's structure and ground state.", "The crystal lies 9 meV per atom above another structure of this formula, one from the Materials Project in space group Cmcm."]}, "run_times": {"this_property": ["r²SCAN single point with independent-particle optics (8 atoms, 432 k-points, 72 empty bands): 12 min on 4 vCPUs (AMD EPYC)."]}}